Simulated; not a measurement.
{"formula": "Pr5Ru3Al2", "space_group": "I2_13", "property": "electric field gradients and quadrupole couplings", "method": {"name": "r²SCAN", "program": "our DFT code", "known_error": "In our tests on 74 crystals, 83 quadrupole couplings of various elements lay typically 10% from the measured ones, and within 25% four times in five, though small ones can be far off."}, "notes": ["The gradients are for atoms at rest. Vzz is the tensor's principal value of largest size. A coupling is the size of eQVzz/h, for the isotope's tabulated quadrupole moment Q (Stone, IAEA, INDC(NDS)-0833, 2021). A site's number counts its element's sites in the structure's order.", "In our tests on five metals of lanthanides with 4f in the core, each relaxed in both codes, our DFT code's and VASP's gradients at atoms other than the lanthanide and Pt differed by up to a quarter, and small ones and their asymmetries by more.", "Any hyperfine field from the 4f moments of Pr is left out.", "The remaining notes are on the crystal's structure and ground state.", "Pr is calculated as trivalent, with its 4f electrons held in the core, so their moment and levels are left out. Its PAW file is pslibrary's, regenerated with an added f projector that was set by agreement with VASP."], "caution": "Some of these results are doubtful; see the notes after them.", "values": {"sites": {"Pr1": {"Vzz_1e21_V_per_m2": null}, "Pr2": {"Vzz_1e21_V_per_m2": null}, "Ru": {"Vzz_1e21_V_per_m2": -14.4, "asymmetry": 0.9, "isotope": "101Ru", "quadrupole_coupling_size_MHz": 160, "highest_NQR_line_MHz": 42.9}, "Al": {"Vzz_1e21_V_per_m2": 2.93, "asymmetry": 0.0, "Vzz_axis": "along ⟨111⟩", "isotope": "27Al", "quadrupole_coupling_size_MHz": 10.4, "highest_NQR_line_MHz": 3.12}}}, "structure": {"cell": {"a": 9.919}, "sites": [["Pr", "8a", 0.1065, 0.1065, 0.1065], ["Pr", "12b", 0.4343, 0, 0.25], ["Ru", "12b", 0.8658, 0, 0.25], ["Al", "8a", 0.2943, 0.2943, 0.2943]], "relaxed_in": "r²SCAN", "starting_structure": "a calculated one from the Materials Project"}, "ground_state": {"method": "r²SCAN", "program": "our DFT code", "energy_above_hull_meV_per_atom": 3, "magnetic_order_without_4f_moments": "none"}, "notes_on_the_results": {"notes": ["In 10²¹ V/m², Vzz comes out as −1.44 (asymmetry 0.00) at Pr1 and −9.28 (asymmetry 0.77) at Pr2. That isn't given as a value, since the 4f electrons are frozen as a round shell, which leaves out their own gradient.", "Among the atoms of Al, Vzz lies along 4 different directions.", "By Löwdin's projections, Al's p orbital along the axis of Vzz holds 0.68 electrons, and the two across it 0.77 each on average. These counts move charge from anions to cations, so they compare only between sites with like neighbours, and to about 0.03 electron. In our tests an imbalance of under 0.2 electron followed the gradient poorly.", "At Ru, a coarser mesh of k-points may change the gradient by up to a quarter, or by 0.04 × 10²¹ V/m² where it is small.", "Where the asymmetry is near 1, Vzz's sign and axis say little."]}, "run_times": {"this_property": ["Our DFT code, r²SCAN single point with electric field gradients, 2 runs (20 atoms): 15 s (6×6×6 k-mesh) and 23 s (8×8×8 k-mesh) on 16 vCPUs (AMD EPYC).", "Our DFT code, r²SCAN single point (20 atoms, 6×6×6 k-mesh): 22 s on 16 vCPUs (AMD EPYC).", "Together these used 16 vCPU-minutes."]}}